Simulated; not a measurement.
{"formula": "UMoC2", "space_group": "Pnma", "property": "surface energy and work function", "of": {"face": "(0 0 1)", "termination": "C, with U at 1.13 Å beneath it as cut"}, "method": {"name": "r²SCAN on a slab", "program": "dft", "known_error": "In our r²SCAN tests on four faces of Fe and Ni, work functions were 0.25 to 1.0 eV too low, and Fe's mean surface energy matched measurement; other magnets' are untested."}, "notes": ["The slab was started in the crystal's magnetic order, and no other was tried at the face.", "Its f electrons can settle in other orbitals than the crystal's, which isn't checked directly. In our tests that moved a metal's surface energy by about 0.1 J/m², and made an oxide's far too high.", "The surface stress is rough: in our test on one face of a metal, it went from 0.8 to 1.9 N/m with the mesh and the thickness.", "The moments are sizes, for each element's outermost atoms, however deep those lie. Each is within a sphere whose radius is about 0.4 of its atom's shortest bond, so a change in that bond at the face changes the value by that alone.", "The cut parts a slightly buckled plane of atoms, and a face that ends in the whole plane can have very different values.", "The cut breaks 21.6 U–C (2.50 to 2.51 Å), 21.6 U–Mo (3.25 Å), 10.8 Mo–C (2.18 Å) and 10.8 U–U (3.70 Å) bonds per nm², for the two new faces together.", "The slab is bare and stoichiometric. A learned potential (PET-OMat) chose its cut and starting positions, from which r²SCAN relaxed it. A reconstruction may have been missed, and no other thickness was tried.", "The values leave out spin–orbit coupling.", "The remaining notes are on the crystal's structure and ground state.", "A partly filled 5f shell has several states in r²SCAN, and a calculation can end in one that is up to 0.1 eV per atom above the lowest, with another gap and another ranking of the magnetic orders. In our tests, r²SCAN's volumes for metals with moments on uranium ran from 4% too small to 7% too large. In our tests against measurement, r²SCAN bound uranium's carbides too weakly, by 0.05 to 0.3 eV per atom, and most where they have least carbon.", "DFT can miss strong correlation in the 5f bands of uranium, so the real states at the Fermi level may be quite different.", "r²SCAN can give a metal moments that are too large, or that the real one lacks, and can choose the wrong order."], "caution": "The crystal's structure or ground state is in some doubt; see the notes after the results.", "values": {"surface_energy_J_per_m2": 2.78, "work_function_eV": 4.31, "tensile_surface_stress_averaged_over_directions_N_per_m": -1.0, "outer_atoms_move_out_from_slab_middle_A": {"C": -0.32}, "moment_within_spheres_of_topmost_atoms_μB": {"U": 1.17}, "their_moment_within_spheres_in_the_crystal_μB": {"U": 0.89}}, "structure": {"cell": {"a": 5.689, "b": 3.248, "c": 10.977}, "sites": [["U", "4c", 0.0791, 0.25, 0.1421], ["Mo", "4c", 0.4217, 0.25, 0.8986], ["C", "4c", 0.1656, 0.25, 0.7549], ["C", "4c", 0.2474, 0.25, 0.4915]], "relaxed_in": "r²SCAN", "starting_structure": "a measured one from the Crystallography Open Database", "slab": {"atoms": 32, "thickness_A": 11.0, "surface_cell": {"a": 3.25, "b": 11.38, "gamma": 90.0}}}, "ground_state": {"method": "r²SCAN", "program": "dft", "energy_above_hull_meV_per_atom": 0, "magnetic_order": "antiferromagnetic"}, "notes_on_the_results": {"notes": ["The remaining notes are on the crystal's structure and ground state.", "The ground state's moments on uranium are the spins alone, without the orbital moments that spin–orbit coupling brings. The real moments on uranium, and their order, may be quite different, and in many such metals they vanish.", "Spin–orbit coupling takes the ground state's density of states at the Fermi level from 0.61 to 0.76 per eV per atom."]}, "run_times": {"this_property": ["The learned potential PET-OMat, first guess at the structure, which DFT may not use (32 atoms): 9 s on 4 vCPUs (AMD EPYC).", "The learned potential PET-OMat, screening and relaxations of candidate slabs, 5 runs: from 50 s (at most 96 atoms, 1 face) to 2.7 min (at most 155 atoms, 6 faces) on 16 vCPUs, summing to 8.7 min.", "r²SCAN relaxation in a fixed cell, 3 runs (spin-polarised, cell with vacuum): from 2.9 min (32 atoms, 48 k-points, 7 steps) to 12 min (96 atoms, 24 k-points, 8 steps) on 16 vCPUs, summing to 19 min.", "r²SCAN single point, 6 runs (spin-polarised): from 50 s (32 atoms, 510 k-points) to 9.9 min (96 atoms, 34 k-points, cell with vacuum) on 16 vCPUs, summing to 26 min.", "Together these used 14 vCPU-hours.", "These runs were for 3 cuts of its faces together."]}}